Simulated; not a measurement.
{"conductor": "NiSi (MnP type)", "space_group": "Pnma", "boundary": "(210) twin boundary", "disorientation_deg": 75, "series": ["The resistance of grain boundaries in NiSi (MnP type): twins by 180° about the boundary's normal", "The resistance of the (210) twin boundary in MnP type conductors"], "method": "Landauer transmission at zero bias between two semi-infinite perfect crystals, from plane-wave PAW DFT in our DFT code, in r²SCAN, PBEsol and LAK (the meta-GGA of Lebeda, Aschebrock and Kümmel), all on one structure. The junction's potential comes from a slab of 196 atoms, with about 15 Å or more of each crystal, k-points that span 38 Å or more, a Gaussian smearing of 0.1 eV and no search for lower electronic states. The program then solved that slab again with Fermi–Dirac occupations at 300 K, on k-points that it chose for an error of 1% in the resistance (126 inequivalent ones in r²SCAN, where the table of runs counts the first run's). Each crystal's potential comes from a bulk run of its own. The plane waves fade out smoothly around 480 eV in r²SCAN, 360 eV in PBEsol and 570 eV in LAK. The conductance per area, G, is averaged over the electrons' energies at 300 K, with the atoms at rest, and is summed over 342 inequivalent k-points in r²SCAN, which the program refined. With G₁ and G₂ the perfect crystals' ballistic conductances, the specific resistance is 1/G − (1/G₁ + 1/G₂)/2, a formula that takes the arriving electrons' directions to be randomised. 1 fΩ m² is 10⁻¹⁵ Ω m².", "structure_found_by": "The clean boundary is flat, ordered and at 0 K. 1,428 trials on interatomic potentials, ranked by the learned potential PET-MAD, proposed its forms, at the crystal's own composition. r²SCAN relaxed the best in a periodic bicrystal, whose boundaries are about 13 Å apart, and this is the lowest that ended soundly, or the simplest that ties with it. It was then set between two perfect crystals at r²SCAN's lattice, which were held at the offset of that bicrystal's grains, and r²SCAN relaxed the 19 Å between them again, in a slab with about 7 Å or more of each.", "tests": "On 15 ordered grain boundaries in 11 conductors, 25 Å of each crystal in the slab changed the resistance by at most 0.5%. Relaxing a region about 10 Å thicker around each of those boundaries changed its resistance by at most 2%. As a second code, SIESTA with TBtrans repeated 200 of our smaller ordered boundaries in PBEsol, on the same structures and by the same formula. Of those, 95 had a guest, and 183 were drawn at random. It gave no result on 2 more. Our DFT code's whole resistance differed from SIESTA's by a median 1.3%, and by at most 20%.", "lab_check": "We found no usable measurement of the resistance of a boundary or fault in such a compound. On elemental metals' clean boundaries this method missed its lab check, as in earlier studies, since real polycrystals resisted up to several times as much.", "results": {"r²SCAN": {"specific_resistance_fOhm_m2": 1.25, "conductance_per_fOhm_m2": 0.3477, "perfect_crystal's_ballistic_conductance_per_fOhm_m2": 0.614, "percent_of_channels_reflected": 43.4, "program's_estimate_of_the_k_sum's_error_in_the_conductance_percent": 0.6}, "PBEsol": {"specific_resistance_fOhm_m2": 1.17, "conductance_per_fOhm_m2": 0.3592, "perfect_crystal's_ballistic_conductance_per_fOhm_m2": 0.621, "percent_of_channels_reflected": 42.2, "program's_estimate_of_the_k_sum's_error_in_the_conductance_percent": 0.6}, "LAK": {"specific_resistance_fOhm_m2": 1.33, "conductance_per_fOhm_m2": 0.3367, "perfect_crystal's_ballistic_conductance_per_fOhm_m2": 0.608, "percent_of_channels_reflected": 44.6, "program's_estimate_of_the_k_sum's_error_in_the_conductance_percent": 0.7}}, "range_across_methods_as_percent_of_their_mean": 12.1, "resistivity_that_one_such_boundary_across_a_line_every_10_nm_would_add_uOhm_cm": {"r²SCAN": 12.5, "PBEsol": 11.7, "LAK": 13.3}, "copper_calculated_likewise": {"boundary": "Σ5 (210)[001] symmetric tilt boundary", "specific_resistance_fOhm_m2": {"r²SCAN": 0.142, "PBEsol": 0.14, "LAK": 0.146}, "this_boundary's_over_that": {"r²SCAN": 8.8, "PBEsol": 8.4, "LAK": 9.1}}, "the_boundary": {"about": "In r²SCAN, for the clean boundary in the periodic bicrystal. A bond joins unlike atoms within 2.94 Å. An atom is disturbed if its neighbours lie, as a root mean square, over a tenth of the shortest bond from their places in either grain.", "lattice_constants_A": [5.111, 3.345, 5.569], "energy_J_m2": 0.712, "excess_volume_A3_per_A2": 0.18, "repeat's_area_A2": 46.9, "the_boundary's_plane_is": "a mirror", "disturbed_atoms_per_nm2": 34.1, "net_bonds_missing_per_nm2": 8.5, "shortest_distances_A": {"bicrystal": {"Ni–Ni": 2.53, "Ni–Si": 2.25, "Si–Si": 2.56}, "bulk": {"Ni–Ni": 2.64, "Ni–Si": 2.26, "Si–Si": 2.65}}}, "its_electrons": {"method": "r²SCAN", "percent_reflected_at_0.15_eV_below_the_Fermi_level_at_it_and_0.15_eV_above": [44, 43, 42], "least_and_most_Bader_charge_e": {"between_the_crystals": {"Si": [0.47, 0.58], "Ni": [-0.71, -0.46]}, "in_the_lower_crystal": {"Ni": -0.53, "Si": 0.53}}}, "structure": {"repeat_in_the_plane_A": [[5.5689, 0.0, 0.0], [0.0, 8.4184, 0.0]], "lower_crystal": {"fills_the_heights_below_A": 3.642, "vectors_A": [[5.5689, 0.0, 0.0], [0.0, 8.4184, 0.0], [0.0, -2.6577, 2.0306]], "atoms_A": [["Ni", 3.836, 4.675, 3.165], ["Ni", 1.052, 4.85, 6.149], ["Ni", 1.732, 6.401, 8.18], ["Ni", 4.517, 6.226, 5.196], ["Si", 0.464, 5.206, 3.86], ["Si", 3.249, 4.319, 5.454], ["Si", 5.105, 5.87, 7.485], ["Si", 2.32, 6.757, 5.891]]}, "atoms_between_A": [["Si", 2.322, 0.995, 3.856], ["Si", 0.463, 5.204, 3.856], ["Ni", 1.733, 3.296, 4.113], ["Ni", 1.052, 7.505, 4.113], ["Ni", 4.515, 6.226, 5.194], ["Ni", 3.838, 2.016, 5.194], ["Si", 5.11, 0.109, 5.454], ["Si", 3.244, 4.318, 5.454], ["Si", 2.318, 6.756, 5.886], ["Si", 0.466, 2.547, 5.886], ["Ni", 1.735, 0.643, 6.148], ["Ni", 1.049, 4.852, 6.148], ["Ni", 3.832, 7.779, 7.217], ["Ni", 4.522, 3.57, 7.217], ["Si", 5.083, 5.866, 7.491], ["Si", 3.27, 1.656, 7.491], ["Si", 0.452, 8.319, 7.922], ["Si", 2.332, 4.11, 7.922], ["Ni", 1.063, 2.2, 8.171], ["Ni", 1.721, 6.409, 8.171], ["Ni", 4.528, 0.903, 9.303], ["Ni", 3.826, 5.112, 9.303], ["Si", 3.214, 7.445, 9.49], ["Si", 5.14, 3.236, 9.49], ["Si", 0.439, 5.679, 9.923], ["Si", 2.345, 1.47, 9.923], ["Ni", 1.041, 7.982, 10.196], ["Ni", 1.743, 3.773, 10.196], ["Ni", 4.494, 6.774, 11.231], ["Ni", 3.859, 2.565, 11.231], ["Si", 3.23, 4.814, 11.667], ["Si", 5.123, 0.604, 11.667], ["Si", 2.279, 7.17, 11.972], ["Si", 0.506, 2.961, 11.972], ["Ni", 1.016, 5.3, 12.111], ["Ni", 1.769, 1.091, 12.111], ["Si", 3.427, 1.957, 13.376], ["Si", 4.926, 6.167, 13.376], ["Ni", 3.788, 8.146, 13.376], ["Ni", 4.565, 3.937, 13.376], ["Ni", 1.016, 5.3, 14.64], ["Ni", 1.769, 1.091, 14.64], ["Si", 2.279, 7.17, 14.779], ["Si", 0.506, 2.961, 14.779], ["Si", 3.23, 4.814, 15.084], ["Si", 5.123, 0.604, 15.084], ["Ni", 4.494, 6.774, 15.52], ["Ni", 3.859, 2.565, 15.52], ["Ni", 1.041, 7.982, 16.556], ["Ni", 1.743, 3.773, 16.556], ["Si", 2.345, 1.47, 16.828], ["Si", 0.439, 5.679, 16.828], ["Si", 3.214, 7.445, 17.261], ["Si", 5.14, 3.236, 17.261], ["Ni", 4.528, 0.903, 17.448], ["Ni", 3.826, 5.112, 17.448], ["Ni", 1.063, 2.2, 18.58], ["Ni", 1.721, 6.409, 18.58], ["Si", 0.452, 8.319, 18.829], ["Si", 2.332, 4.11, 18.829], ["Si", 5.083, 5.866, 19.26], ["Si", 3.27, 1.656, 19.26], ["Ni", 4.522, 3.57, 19.534], ["Ni", 3.832, 7.779, 19.534], ["Ni", 1.049, 4.852, 20.603], ["Ni", 1.735, 0.643, 20.603], ["Si", 0.466, 2.547, 20.865], ["Si", 2.318, 6.756, 20.865], ["Si", 3.244, 4.318, 21.297], ["Si", 5.11, 0.109, 21.297], ["Ni", 3.838, 2.016, 21.557], ["Ni", 4.515, 6.226, 21.557], ["Ni", 1.052, 7.505, 22.638], ["Ni", 1.733, 3.296, 22.638], ["Si", 0.463, 5.204, 22.895], ["Si", 2.322, 0.995, 22.895]], "upper_crystal": {"fills_the_heights_above_A": 23.109, "vectors_A": [[-5.5689, 0.0, 0.0], [0.0, -8.4184, 0.0], [0.0, 2.6577, 2.0306]], "atoms_A": [["Ni", 1.732, 3.744, 16.541], ["Ni", 4.517, 3.569, 19.524], ["Ni", 3.836, 2.017, 21.555], ["Ni", 1.052, 2.192, 18.572], ["Si", 5.105, 3.213, 17.236], ["Si", 2.32, 4.1, 18.83], ["Si", 0.464, 2.548, 20.86], ["Si", 3.249, 1.661, 19.267]]}}, "run_times": ["r²SCAN relaxation between two leads, in our DFT code (132 atoms): 10 s on one H200.", "r²SCAN transmission in our DFT code (196 atoms): 293 s on one H200.", "PBEsol transmission in our DFT code (196 atoms): 198 s on one H200.", "LAK transmission in our DFT code (196 atoms): 346 s on one H200."]}